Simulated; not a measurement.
{"formula": "TaPd2Se3", "space_group": "P2_1/m", "property": "optical response and colour of a metal", "method": {"name": "r²SCAN+rVV10", "program": "dft", "known_error": "In our tests on 21 metals, its reflectance near 633 nm missed the measured one by 4 percentage points in the median, but by 19 to 28 in copper, TiN and AuAl₂, and in an earlier test by 38 in VN."}, "notes": ["The spectrum is that of independent particles, without local fields or spin–orbit coupling. The free electrons' damping isn't calculated, but taken as 0.1 eV. The transitions between bands are smeared by 0.1 eV, and their lifetimes, which would smooth peaks and dips, are left out.", "A reflectance is a flat surface's at normal incidence, and the colour is that of its mirror reflection in daylight. They and ε are means over polarisations. The film is free-standing and has that mean ε, and the sunlight is AM1.5G. The sphere is far smaller than the wavelength, and a value for a range is a mean over photon energy.", "Local fields would change ε most for light polarised perpendicular to its layers.", "The lowest plasmon is taken as the first energy at which ε₁ rises through zero with an ε₂ under 2, or under 5 if that zero is sharp. The strongest peak of energy loss can lie far higher. Over 8 eV ε₁ often grazes zero, so the plasmon can be many eV wide, and another zero could have counted. Its energy hasn't been tested against measurement."], "values": {"unscreened_plasma_energy_of_free_electrons_eV": 1.88, "least_unscreened_plasma_energy_over_polarisations_eV": 0.98, "polarisation_of_plasmon_and_onset": "in the direction in which the crystal conducts best", "lowest_plasmon_eV": 18.88, "interband_onset_eV": null, "reflectance_percent": {"450 nm": 39, "550 nm": 37, "633 nm": 37, "650 nm": 37}, "permittivity_at_633_nm": {"ε1": 9.2, "ε2": 11}, "interband_ε2": {"0.5 eV": 34, "0.75 eV": 16, "1 eV": 9.7, "1.25 eV": 7.0, "1.5 eV": 6.9, "2 eV": 11, "3 eV": 11, "5 eV": 6.5}, "colour_CIELAB": {"L*": 68, "a*": 0, "b*": -2, "C*": 2}, "sunlight_absorbed_by_an_opaque_piece_percent": 61, "daylight_through_a_10_nm_film_percent": 37, "width_of_hyperbolic_range_eV": 0.07, "absorption_of_a_small_sphere_in_water_um2_per_um3": {"400 to 700 nm": 11, "700 to 1350 nm": 6.0}, "mean_interband_ε2_from_800_to_2500_nm": 12}, "structure": {"cell": {"a": 7.22, "b": 3.562, "c": 9.925, "beta": 99.38}, "sites": [["Pd", "2e", 0.0778, 0.25, 0.4232], ["Pd", "2e", 0.6113, 0.25, 0.0889], ["Ta", "2e", 0.2121, 0.25, 0.7035], ["Se", "2e", 0.5572, 0.25, 0.8102], ["Se", "2e", 0.688, 0.25, 0.4687], ["Se", "2e", 0.9644, 0.25, 0.1668]], "relaxed_in": "r²SCAN+rVV10", "starting_structure": "a calculated one from the Alexandria database"}, "ground_state": {"method": "r²SCAN+rVV10", "program": "dft", "energy_above_hull_meV_per_atom": 101, "magnetic_order": "none"}, "notes_on_the_results": {"notes": ["The free electrons' plasma energy is 1.88 eV (2.7 along b, 1.5 at 39° from a and 1.0 at 30° from c). The plasmon is given for light polarised in the direction in which the crystal conducts best. That polarisation's ε₁ first rises through zero at 1.34 eV, but with an ε₂ of 7.7 that is too damped to count as a plasmon. The lowest zero that is sharp, or has little loss, is the plasmon at 18.88 eV.", "Up to 8 eV, the mean ε₂ of the transitions between bands has a local peak of 13 at 2.6 eV. For light polarised in the direction in which the crystal conducts best, the ε₂ of the transitions between bands is already over 1 at 0.3 eV, the lowest energy that is looked at, so no onset is given. A clear window, in which it stays under 1 just above the plasmon, is looked for only where the plasmon lies under 5 eV.", "At 633 nm, by axis, ε is 7.6 + 12i along b, 8.4 + 5.9i at 35° from a and 11 + 15i at 44° from c. Depending on the polarisation, the reflectance runs from 29 to 44%, a contrast of 14 points by the unrounded values.", "Between 0.5 and 5 eV, a small sphere of it in water absorbs with its most prominent peak at 1.31 eV, where its cross-section for each volume is 7.5 μm² per μm³ and ε is −0.76 + 8.1i for the polarisation that absorbs most. By 5 eV that cross-section has risen further, to 48. The sphere's plasmon needs ε₁ near −3.5 and a small ε₂.", "From 0.61 eV to 0.68 eV the crystal is hyperbolic: ε₁ is negative for one polarisation and positive for another, and in both larger in size than ε₂. The loss matters least at 0.64 eV, where ε is −34 + 34i along b and 7.7 + 6.5i at 29° from c. Its lower end is set by the negative ε₁, and just beyond it ε is −40 + 40i along b. Its upper end is set by the positive ε₁, and just beyond it ε is 8.0 + 8.3i at 20° from c."]}, "run_times": {"this_property": ["r²SCAN+rVV10 single point with independent-particle optics (12 atoms, 240 k-points, 120-point k-mesh for the optics, 200 bands, k·p interpolation between the k-points): 2.3 min on 16 vCPUs (Intel Xeon)."]}}